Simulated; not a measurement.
{"formula": "ZnTe", "space_group": "F-43m", "property": "a dopant's or impurity's charge states, levels and formation energy", "of": {"defect": "Hf on Zn's site"}, "series": ["Guests on Zn's site in ZnTe (F-43m)", "Hf on Zn's site in different crystals"], "results": {"r²SCAN+rVV10": {"method": {"name": "r²SCAN+rVV10 supercell at one k-point, searched from several starting structures in PBEsol, corrected for its size, and set against HSE06's band edges, with the energies of the states that are stable or nearly so from a larger supercell of 128 atoms", "program": "VASP 6.6.1 for the supercells and the alignment of the band edges, and our DFT code for the host's permittivities, gap in HSE06 and competing phases, with our own scripts for the search, the relaxations and the size correction", "known_error": "As it's run here, against 33 measured levels of 4d and 5d metals on a site (21 in Si or Ge), this method was 0.18 eV off on average, or 14% of the gap (35% at worst), and mostly too high, where guessing mid-gap is 26% off. Any that it didn't find in the gap (5) count as at its edge. That passed our mark. The tests of the method as it's run here weren't blind: the calculation, and our rules for which values count, were refined after results on those cases had been seen, though nothing was fitted to them. Formation energies were checked only for 8 interstitial 3d metals in Si, and were 0.43 eV (16%) from measured ones on average, and mostly too low.", "formation_energies": "They are VASP's, all lowered by 0.02 eV, which is our DFT code's difference from it on single points at a charge of +1, each with its own elements. That is because VASP's PAW files here are lighter."}, "values": {"host_band_gap_in_HSE06_eV": 2.32, "stable_charges": [2, 1, 0, -1, -2], "transition_levels": [{"charges": "+2/+1", "above_valence_band_eV": 1.0, "below_conduction_band_eV": 1.32}, {"charges": "+1/0", "above_valence_band_eV": 1.59, "below_conduction_band_eV": 0.74}, {"charges": "0/-1", "above_valence_band_eV": 2.08, "below_conduction_band_eV": 0.24}, {"charges": "-1/-2", "above_valence_band_eV": 2.17, "below_conduction_band_eV": 0.16}], "formation_energy_with_fermi_level_at_valence_band_top_eV": {"+2": 0.18, "+1": 1.18, "0": 2.77, "-1": 4.85, "-2": 7.02, "-3": 9.69, "-4": 12.23}, "formation_energy_with_fermi_level_in_mid_gap_eV": 2.34, "growth_for_these_energies": {"favours_the_defect": "most", "chemical_potentials_from_elements_at_0_K_eV": {"Hf": -0.92, "Zn": -0.06}, "in_equilibrium_with": ["solid Hf₅Zn₃₉ (structure by analogy)", "solid HfTe₂ from the Materials Project"]}, "unpaired_electrons": {"+2": 0, "+1": 1, "0": null, "-1": 1, "-2": 0}, "capture_of_a_carrier": {"charge_before": 2, "captures": "electron", "zero_phonon_line_eV": 1.32, "relaxation_energy_eV": 0.15, "mean_phonon_energy_meV": 19, "huang_rhys_factor": 8.0, "classical_barrier_to_nonradiative_capture_eV": 2.27, "emission_peak_if_radiative_eV": 1.17, "emission_width_at_300_K_eV": 0.21}}, "bader_charges": {"method": "Bader's partition of r²SCAN+rVV10's density in our DFT code, on VASP's structures and spins, in units of e. They are usually much smaller than formal charges.", "by_the_cell's_charge": {"+2": {"guest": 1.82, "atom_that_it_replaces": 0.6, "nearest_neighbours": [{"element": "Te", "count": 4, "mean_charge": -0.74, "in_the_perfect_crystal": -0.6}]}, "+1": {"guest": 1.59, "atom_that_it_replaces": 0.6, "nearest_neighbours": [{"element": "Te", "count": 4, "mean_charge": -0.76, "in_the_perfect_crystal": -0.6}]}, "0": {"guest": 1.33, "atom_that_it_replaces": 0.6, "nearest_neighbours": [{"element": "Te", "count": 4, "mean_charge": -0.76, "in_the_perfect_crystal": -0.6}]}, "−1": {"guest": 1.46, "atom_that_it_replaces": 0.6, "nearest_neighbours": [{"element": "Zn", "count": 1, "mean_charge": 0.07, "in_the_perfect_crystal": 0.6}, {"element": "Te", "count": 4, "mean_charge": -0.76, "in_the_perfect_crystal": -0.6}]}, "−2": {"guest": 1.51, "atom_that_it_replaces": 0.6, "nearest_neighbours": [{"element": "Zn", "count": 2, "mean_charge": 0.08, "in_the_perfect_crystal": 0.6}, {"element": "Te", "count": 4, "mean_charge": -0.74, "in_the_perfect_crystal": -0.6}]}}}, "second_code": {"method": "Our DFT code repeated the stable states in r²SCAN+rVV10 as single points on VASP's structures and spins, with its own PAW files and its own energies of the elements. It then searched each for a lower electronic state, with the spin free and the atoms held. The structures, the band edges, any change in a larger supercell and any hydrogen-like estimate are taken from the first calculation, so those aren't checked.", "levels_above_valence_band": {"(+2/+1)": {"VASP_eV": 1.0, "dft_eV": 1.0, "difference_as_percent_of_the_gap": -0.2}, "(+1/0)": {"VASP_eV": 1.59, "dft_eV": 1.59, "difference_as_percent_of_the_gap": 0.1}, "(0/−1)": {"VASP_eV": 2.08, "dft_eV": 2.09, "difference_as_percent_of_the_gap": 0.4}, "(−1/−2)": {"VASP_eV": 2.17, "dft_eV": 2.18, "difference_as_percent_of_the_gap": 0.7}}, "formation_energy_from_the_elements_in_mid_gap": {"VASP_eV": 1.5, "dft_eV": 1.48, "difference_as_percent": -1.5}, "search_by_charge": {"+2": "It found no state more than 0.05 eV lower.", "+1": "It found no state more than 0.05 eV lower.", "0": "It found no state more than 0.05 eV lower.", "−1": "It found no state more than 0.05 eV lower.", "−2": "It found no state more than 0.05 eV lower."}}, "g0w0": {"method": "Our DFT code ran G₀W₀ from r²SCAN, without spin–orbit coupling, on the host's own cell, with a k-mesh of 4×4×4, and on the defect's closed shells, with the supercell's 54 sites and one k-point. A closed shell's quasiparticle gives the level with the atoms held, and our own code corrects that for the cell's size, taking its charge as a point. VASP's energy of the relaxation that follows is added where an electron leaves, and subtracted where one arrives. A level that takes several electrons at once is the mean of its steps. These levels weren't converged in the cell's size or checked against measurements, and a d or f level can depend strongly on the functional from which G₀W₀ starts.", "host's_gap_eV": 2.53, "levels": {"(+2/+1)": {"r²SCAN+rVV10's_level_as_percent_of_HSE06's_gap": 43, "G₀W₀'s_level_above_its_valence_band_eV": 1.29, "as_percent_of_its_gap": 51, "steps": [{"from_charge": 2, "to_charge": 1, "G₀W₀'s_level_with_the_atoms_held_eV": 1.43, "r²SCAN+rVV10's_relaxation_energy_eV": 0.15, "change_in_a_larger_supercell_eV": 0.01}]}, "(−1/−2)": {"r²SCAN+rVV10's_level_as_percent_of_HSE06's_gap": 93, "G₀W₀'s_level_above_its_valence_band_eV": 2.42, "as_percent_of_its_gap": 95, "steps": [{"from_charge": -2, "to_charge": -1, "G₀W₀'s_level_with_the_atoms_held_eV": 1.64, "r²SCAN+rVV10's_relaxation_energy_eV": 0.61, "change_in_a_larger_supercell_eV": 0.16}]}}}}, "HSE06": {"method": {"name": "HSE06 supercell at one k-point, with the atoms relaxed from where r²SCAN+rVV10 left them after a search in PBEsol, and corrected for its size, with r²SCAN+rVV10's changes of energy in a larger supercell of 128 atoms", "program": "Our DFT code, after the semilocal runs in VASP 6.6.1, with our own scripts for the search, the relaxations and the size correction", "known_error": "As it's run here, against 33 measured levels of 4d and 5d metals on a site (21 in Si or Ge), this method was 0.12 eV off on average, or 10% of the gap (32% at worst), and mostly too high, where guessing mid-gap is 26% off. Any that it didn't find in the gap (6) count as at its edge. That passed our mark. The tests of the method as it's run here weren't blind: the calculation, and our rules for which values count, were refined after results on those cases had been seen, though nothing was fitted to them."}, "values": {"host_band_gap_eV": 2.32, "stable_charges": [2, 1, 0, -1], "transition_levels": [{"charges": "+2/+1", "above_valence_band_eV": 0.95, "below_conduction_band_eV": 1.37}, {"charges": "+1/0", "above_valence_band_eV": 1.67, "below_conduction_band_eV": 0.65}, {"charges": "0/-1", "above_valence_band_eV": 2.15, "below_conduction_band_eV": 0.17}], "capture_of_a_carrier": {"charge_before": 2, "captures": "electron", "zero_phonon_line_eV": 1.37, "relaxation_energy_eV": 0.16, "mean_phonon_energy_meV": 20, "huang_rhys_factor": 8.0, "classical_barrier_to_nonradiative_capture_eV": 2.37, "emission_peak_if_radiative_eV": 1.22, "emission_width_at_300_K_eV": 0.22}}}, "DD-RSH-CAM": {"method": {"name": "DD-RSH-CAM supercell at one k-point, with the atoms relaxed from where r²SCAN+rVV10 left them after a search in PBEsol, and corrected for its size, with r²SCAN+rVV10's changes of energy in a larger supercell of 128 atoms", "program": "Our DFT code, after the semilocal runs in VASP 6.6.1, with our own scripts for the search, the relaxations and the size correction", "known_error": "As it's run here, against 31 measured levels of 4d and 5d metals on a site (21 in Si or Ge), this method was 0.17 eV off on average, or 13% of the gap (32% at worst), and mostly too high, where guessing mid-gap is 25% off. Any that it didn't find in the gap (6) count as at its edge. That passed our mark. It gave no value for 2 more. The tests of the method as it's run here weren't blind: the calculation, and our rules for which values count, were refined after results on those cases had been seen, though nothing was fitted to them."}, "values": {"host_band_gap_eV": 2.81, "stable_charges": [2, 1, 0, -1, -2], "transition_levels": [{"charges": "+2/+1", "above_valence_band_eV": 1.14, "below_conduction_band_eV": 1.66}, {"charges": "+1/0", "above_valence_band_eV": 1.86, "below_conduction_band_eV": 0.95}, {"charges": "0/-1", "above_valence_band_eV": 2.4, "below_conduction_band_eV": 0.41}, {"charges": "-1/-2", "above_valence_band_eV": 2.67, "below_conduction_band_eV": 0.14}]}}}, "formation_energy_from_the_elements_in_mid_gap": {"about": "The guest comes from its element at 0 K, and any atom that it replaces returns to its own, so no compound limits their chemical potentials. The Fermi level is in the middle of HSE06's gap, and each method has its own lowest charge there. The elements have r²SCAN's structures and magnetic orders in each method, but for weak moments and moves worth under 0.05 eV, and any change that r²SCAN found in a larger supercell is added in each. Unless it's noted otherwise, the r²SCAN and rev-vdW-DF2 values are VASP's, shifted by our DFT code's difference from it on single points in r²SCAN. The HSE06 value comes from the same code and supercells as its levels, with no dispersion forces. The rev-vdW-DF2 value comes from single points in VASP on r²SCAN's structures and spins, at each charge within 0.5 eV of the lowest in r²SCAN. HSE06's and rev-vdW-DF2's formation energies haven't been checked against measurements. HSE06's value rests on elemental Hf, and a hybrid is poorly suited to a metal with partly filled d bands.", "r²SCAN+rVV10": {"program": "VASP, shifted towards our DFT code", "charge": 1, "energy_eV": 1.48}, "HSE06": {"program": "our DFT code", "charge": 1, "energy_eV": 1.65, "by_charge_with_fermi_level_at_valence_band_top_eV": {"+2": -0.47, "+1": 0.48, "0": 2.16, "−1": 4.31}}, "rev-vdW-DF2": {"program": "VASP, shifted towards our DFT code", "charge": 1, "energy_eV": 1.73}, "agreement": {"on_the_sign": "they agree", "spread_eV": 0.25, "spread_as_percent_of_the_mean_size": 15}}, "explaining_quantities": {"about": "These are for the first supercell, and the charges that came out stable, except those whose energy is only an estimate. Each functional relaxes from the last one's structure, and stops once it's predicted to gain under 8 meV more (16 in r²SCAN, after its first step), so distances may be a few hundredths of an Å off its own minimum, or still the last one's. One k-point can split bonds that should be equal, by as much as 6% for a soft centre in a narrow gap, and so a splitting of that size doesn't show a real distortion. A guest's move off its site may be false too. Orbitals are Kohn–Sham ones at the supercell's one k-point, which misses the band edges, and count from that functional's own valence-band top with no correction for the cell's charge, so they aren't transition levels. The nearest atoms needn't all be bonded.", "host_band_edges_on_r²SCAN+rVV10's_structure_with_the_mean_potentials_aligned": {"r²SCAN+rVV10": {"valence_band_top_eV": 0.0, "conduction_band_bottom_eV": 1.84}, "HSE06": {"valence_band_top_eV": -0.28, "conduction_band_bottom_eV": 2.05}}, "host_static_permittivity_in_r²SCAN_principal_values": [10.3, 10.3, 10.3], "r²SCAN+rVV10": {"moments_and_shares": "within VASP's atomic spheres", "nearest_atoms_of_the_replaced_atom_Å": {"Te": [2.63, 2.63, 2.64, 2.64]}, "by_charge": {"+2": {"no_atom_moved_in_this_functional": true, "nearest_atoms_Å": {"Te": [2.73, 2.73, 2.74, 2.74]}, "guest_off_its_site_Å": 0.11, "largest_move_of_a_host_atom_Å": 0.16, "the_cell's_moment_μB": 0, "highest_filled_orbital": {"eV": -0.22, "percent_on_the_guest": 2}, "lowest_empty_orbital": {"eV": 1.24, "percent_on_the_guest": 72}}, "+1": {"nearest_atoms_Å": {"Te": [2.77, 2.77, 2.77, 2.77]}, "guest_off_its_site_Å": 0.06, "largest_move_of_a_host_atom_Å": 0.17, "the_cell's_moment_μB": 1, "moment_on_the_guest_μB": 0.59, "highest_filled_orbital": {"eV": 1.06, "percent_on_the_guest": 73}, "lowest_empty_orbital": {"eV": 1.5, "percent_on_the_guest": 71}}, "0": {"is_settled": false, "nearest_atoms_Å": {"Te": [2.78, 2.78, 2.79, 2.79]}, "guest_off_its_site_Å": 0.01, "largest_move_of_a_host_atom_Å": 0.16, "the_cell's_moment_μB": 2, "moment_on_the_guest_μB": 1.04, "highest_filled_orbital": {"eV": 1.48, "percent_on_the_guest": 72}, "lowest_empty_orbital": {"eV": 2.29, "percent_on_the_guest": 41}}, "-1": {"nearest_atoms_Å": {"Zn": [2.65], "Te": [2.75, 2.81, 2.82, 2.86]}, "guest_off_its_site_Å": 0.32, "largest_move_of_a_host_atom_Å": 1.96, "the_cell's_moment_μB": 1, "moment_on_the_guest_μB": 0.54, "highest_filled_orbital": {"eV": 1.48, "percent_on_the_guest": 70}, "lowest_empty_orbital": {"eV": 1.98, "percent_on_the_guest": 61}}, "-2": {"nearest_atoms_Å": {"Zn": [2.65, 2.67], "Te": [2.68, 2.89, 2.91, 2.93]}, "guest_off_its_site_Å": 0.64, "largest_move_of_a_host_atom_Å": 1.73, "the_cell's_moment_μB": 0, "highest_filled_orbital": {"eV": 0.81, "percent_on_the_guest": 30}, "lowest_empty_orbital": {"eV": 1.89, "percent_on_the_guest": 60}}}}, "HSE06": {"moments_and_shares": "Hirshfeld's and Voronoi's, in our DFT code", "nearest_atoms_of_the_replaced_atom_Å": {"Te": [2.63, 2.63, 2.64, 2.64]}, "by_charge": {"+2": {"no_atom_moved_in_this_functional": true, "nearest_atoms_Å": {"Te": [2.73, 2.73, 2.74, 2.74]}, "guest_off_its_site_Å": 0.11, "largest_move_of_a_host_atom_Å": 0.16, "the_cell's_moment_μB": 0, "highest_filled_orbital": {"eV": -0.26, "percent_on_the_guest": 1}, "lowest_empty_orbital": {"eV": 1.73, "percent_on_the_guest": 56}}, "+1": {"nearest_atoms_Å": {"Te": [2.74, 2.75, 2.76, 2.77]}, "guest_off_its_site_Å": 0.07, "largest_move_of_a_host_atom_Å": 0.15, "the_cell's_moment_μB": 1, "moment_on_the_guest_μB": 0.7, "highest_filled_orbital": {"eV": 1.04, "percent_on_the_guest": 59}, "lowest_empty_orbital": {"eV": 2.1, "percent_on_the_guest": 54}}, "0": {"nearest_atoms_Å": {"Te": [2.76, 2.76, 2.78, 2.78]}, "guest_off_its_site_Å": 0.0, "largest_move_of_a_host_atom_Å": 0.15, "the_cell's_moment_μB": 2, "moment_on_the_guest_μB": 1.27, "highest_filled_orbital": {"eV": 1.6, "percent_on_the_guest": 57}, "lowest_empty_orbital": {"eV": 2.82, "percent_on_the_guest": 28}}, "-1": {"nearest_atoms_Å": {"Zn": [2.67], "Te": [2.74, 2.79, 2.8, 2.85]}, "guest_off_its_site_Å": 0.31, "largest_move_of_a_host_atom_Å": 1.93, "the_cell's_moment_μB": 1, "moment_on_the_guest_μB": 0.65, "highest_filled_orbital": {"eV": 1.49, "percent_on_the_guest": 55}, "lowest_empty_orbital": {"eV": 2.53, "percent_on_the_guest": 40}}}}, "DD-RSH-CAM": {"moments_and_shares": "Hirshfeld's and Voronoi's, in our DFT code", "nearest_atoms_of_the_replaced_atom_Å": {"Te": [2.63, 2.63, 2.64, 2.64]}, "by_charge": {"+2": {"nearest_atoms_Å": {"Te": [2.71, 2.71, 2.72, 2.72]}, "guest_off_its_site_Å": 0.1, "largest_move_of_a_host_atom_Å": 0.14, "the_cell's_moment_μB": 0, "highest_filled_orbital": {"eV": -0.26, "percent_on_the_guest": 1}, "lowest_empty_orbital": {"eV": 2.05, "percent_on_the_guest": 54}}, "+1": {"nearest_atoms_Å": {"Te": [2.76, 2.76, 2.76, 2.76]}, "guest_off_its_site_Å": 0.06, "largest_move_of_a_host_atom_Å": 0.16, "the_cell's_moment_μB": 1, "moment_on_the_guest_μB": 0.71, "highest_filled_orbital": {"eV": 1.09, "percent_on_the_guest": 60}, "lowest_empty_orbital": {"eV": 2.4, "percent_on_the_guest": 54}}, "0": {"nearest_atoms_Å": {"Te": [2.76, 2.76, 2.77, 2.77]}, "guest_off_its_site_Å": 0.0, "largest_move_of_a_host_atom_Å": 0.15, "the_cell's_moment_μB": 2, "moment_on_the_guest_μB": 1.27, "highest_filled_orbital": {"eV": 1.67, "percent_on_the_guest": 57}, "lowest_empty_orbital": {"eV": 3.14, "percent_on_the_guest": 30}}, "-1": {"nearest_atoms_Å": {"Zn": [2.7], "Te": [2.74, 2.8, 2.81, 2.84]}, "guest_off_its_site_Å": 0.3, "largest_move_of_a_host_atom_Å": 1.93, "the_cell's_moment_μB": 1, "moment_on_the_guest_μB": 0.66, "highest_filled_orbital": {"eV": 1.58, "percent_on_the_guest": 56}, "lowest_empty_orbital": {"eV": 2.85, "percent_on_the_guest": 41}}, "-2": {"nearest_atoms_Å": {"Te": [2.66, 2.89, 2.9, 2.9], "Zn": [2.71, 2.72]}, "guest_off_its_site_Å": 0.65, "largest_move_of_a_host_atom_Å": 1.71, "the_cell's_moment_μB": 0, "highest_filled_orbital": {"eV": 1.2, "percent_on_the_guest": 23}, "lowest_empty_orbital": {"eV": 2.83, "percent_on_the_guest": 40}}}}}, "structure": {"host": {"relaxed_in": "r²SCAN+rVV10", "relaxed_by": "our DFT code", "cell": {"a": 6.081}, "sites": [["Zn", "4a", 0, 0, 0], ["Te", "4c", 0.25, 0.25, 0.25]], "starting_structure": "a measured one from the Crystallography Open Database"}, "defect_in_r²SCAN+rVV10": {"supercell_vectors_Å": [[9.122, 0.0, -9.122], [0.0, 9.122, -9.122], [9.122, 9.122, 0.0]], "the_16_nearest_atoms_from_the_guest_by_charge_Å": {"+2": [["Te", -1.53, 1.67, -1.53], ["Te", 1.54, 1.65, 1.54], ["Te", 1.64, -1.49, -1.6], ["Te", -1.6, -1.49, 1.64], ["Zn", -0.05, -3.0, -3.09], ["Zn", -3.1, -3.0, -0.05], ["Zn", 3.13, -3.0, 0.09], ["Zn", 0.09, -3.0, 3.13], ["Zn", -3.08, 0.05, -3.08], ["Zn", 3.11, 0.06, 3.11], ["Zn", -3.1, 0.21, 3.13], ["Zn", 3.13, 0.21, -3.1], ["Zn", 0.09, 3.21, -3.08], ["Zn", -3.08, 3.21, 0.1], ["Zn", 3.11, 3.21, -0.06], ["Zn", -0.06, 3.21, 3.11]], "+1": [["Te", -1.58, 1.64, -1.57], ["Te", 1.65, -1.56, -1.58], ["Te", -1.64, -1.57, 1.59], ["Te", 1.59, 1.64, 1.58], ["Zn", -0.03, -3.02, -3.07], ["Zn", 0.05, -3.03, 3.09], ["Zn", -3.08, 0.02, -3.07], ["Zn", -3.1, -3.05, -0.03], ["Zn", 3.12, -3.04, 0.05], ["Zn", -3.08, 0.1, 3.09], ["Zn", 3.09, 0.02, 3.08], ["Zn", 3.1, 0.1, -3.08], ["Zn", -3.07, 3.13, 0.04], ["Zn", 3.08, 3.13, -0.03], ["Zn", 0.06, 3.15, -3.08], ["Zn", -0.04, 3.15, 3.09]], "0, not settled": [["Te", -1.6, -1.62, 1.59], ["Te", 1.59, -1.62, -1.6], ["Te", -1.61, 1.61, -1.61], ["Te", 1.61, 1.62, 1.61], ["Zn", 3.06, 0.0, -3.06], ["Zn", -3.06, 0.0, 3.06], ["Zn", 0.02, -3.07, 3.07], ["Zn", 3.07, -3.07, 0.02], ["Zn", -3.07, -3.07, -0.02], ["Zn", -0.02, -3.07, -3.07], ["Zn", -3.07, -0.01, -3.07], ["Zn", 3.07, -0.01, 3.07], ["Zn", 3.07, 3.08, -0.02], ["Zn", 0.01, 3.08, -3.08], ["Zn", -0.02, 3.08, 3.07], ["Zn", -3.07, 3.08, 0.01]], "-1": [["Zn", -1.69, -1.11, -1.7], ["Te", -1.47, 1.79, -1.47], ["Te", 1.81, -1.57, -1.46], ["Te", -1.47, -1.58, 1.81], ["Te", 1.74, 1.45, 1.75], ["Zn", -2.86, 3.18, 0.24], ["Zn", 0.23, 3.18, -2.86], ["Zn", 0.26, -3.1, -2.97], ["Zn", -2.99, -3.1, 0.27], ["Zn", 3.31, 0.08, -2.87], ["Zn", -2.87, 0.08, 3.32], ["Zn", 3.21, 3.03, 0.23], ["Zn", 0.21, -2.97, 3.28], ["Zn", 3.28, -2.97, 0.21], ["Zn", 0.23, 3.03, 3.23], ["Zn", 3.36, 0.12, 3.37]], "-2": [["Zn", -1.59, -1.29, -1.69], ["Zn", -1.71, 1.63, 1.23], ["Te", -1.38, 1.59, -1.66], ["Te", -1.22, -1.84, 1.87], ["Te", 1.94, 1.18, 1.82], ["Te", 1.94, -1.89, -1.13], ["Zn", 0.51, 2.86, -2.86], ["Zn", 3.44, -0.35, -2.65], ["Zn", 0.43, 2.78, 3.34], ["Zn", -2.74, -3.41, 0.41], ["Zn", 3.46, 2.73, 0.33], ["Zn", 0.51, -3.41, -2.77], ["Zn", -2.73, -0.41, 3.48], ["Zn", 0.4, -3.29, 3.31], ["Te", -4.18, -1.85, -1.14], ["Te", -1.17, 4.21, 1.83]]}}}, "notes": {"on all the methods": ["Charges from +2 to −4 were calculated, in a supercell of 54 atoms whose images lie 12.9 Å apart. There, at one mean-value k-point, away from Γ, VASP relaxed 96 defect structures with PBEsol, and then, with r²SCAN+rVV10, the best at each charge that the defect held. A relaxation stops, often at its first step in the second functional, once it is predicted to gain under 4 meV more in the first or 8 meV in the second (16 after its first step), and that gain is counted. One that runs out of steps may have up to 50 meV left. The size correction (after Kumagai and Oba) uses a static permittivity of 10.3. Of the structures in PBEsol, 48 began from random distortions, at charges of +2, +1, 0, −1, −2 and −3. Where PBEsol left other forms near the best there, the lowest few were relaxed in r²SCAN+rVV10 too. Last, 13 in PBEsol began from the best structure of a nearby charge. That stage found no clearly lower state that is counted. Since the first supercell's size can decide between close structures, one more of them, at a charge of −1, was relaxed in r²SCAN+rVV10 in a larger one too. No clearly lower state came of that.", "Only the nearest neighbours are listed, so longer bonds may be left out.", "Every value leaves out spin–orbit coupling, which in r²SCAN+rVV10 narrows the host's gap by 0.27 eV (15%). It is strong in the 5d shell of Hf, so any level or spin that involves that shell is less sure.", "The host was relaxed with its symmetry kept. On a coarser k-mesh that both codes took, VASP's gap with the supercell's PAW files differs from our DFT code's in HSE06 by −0.140 eV (−6.0%), and in DD-RSH-CAM by −0.109 eV (−3.9%). The conduction-band bottom is set by our DFT code's gap, so depths below it from VASP's cells would change by as much against VASP's own.", "DD-RSH-CAM's share of exact exchange comes from the electronic permittivity in r²SCAN, and wasn't made self-consistent. Fitted to the screening in the random-phase approximation on r²SCAN's bands, its inverse range is 1.19 Å⁻¹.", "The search can still miss a lower structure. In 91 settled defects of a random sample, twelve further random starting structures at each charge that they held lowered the least energy at some Fermi level by over 0.1 eV in 11, in r²SCAN's first supercell. The median of those falls was 0.4 eV (17% of the gap), and the largest 1.9 eV. Counting unstable charges too, 27 of 424 states fell by over 0.1 eV. This record's values include no such further random structures.", "To scale any error here, 0.1 eV is 4.3% of this crystal's gap in HSE06. The tests and other runs of ours that the methods' notes cite mostly used earlier builds of the programs."], "on r²SCAN+rVV10": ["Aligned by the mean electrostatic potential, HSE06's valence-band top lies 0.28 eV below r²SCAN+rVV10's, and its conduction-band bottom 0.21 eV above r²SCAN+rVV10's, whose gap is 1.84 eV with the supercell's settings. Unless it is said below, a deep level stays put while those edges move, so its depth changes by that edge's shift.", "With r²SCAN+rVV10, VASP also relaxed the states that are stable or nearly so in a larger supercell, of 128 atoms whose images lie 17.2 Å apart, and corrected them likewise. That changed their energies by 0.00 eV at +2, +0.01 eV at +1, −0.01 eV at 0, +0.05 eV at −1 and +0.21 eV at −2. The results include those changes, while the structures and the relaxation that follows a capture are the first cell's. Any other charge takes the change of the nearest one that was repeated. Counting from the valence-band top, the first cell alone gave (+2/+1) at 0.99 eV; (+1/0) at 1.60 eV; (0/−2) at 2.01 eV. A still larger cell might move (−1/−2) by up to as much again, either way.", "At a charge of +2, it has 4 Te at 2.73 Å, where Zn had 4 Te at 2.63 Å. At a charge of +1, with one unpaired electron and 81% of the atoms' spin on one Hf, it has 4 Te at 2.77 Å, where Zn had 4 Te at 2.63 Å. At a charge of 0, with two unpaired electrons and 78% of the atoms' spin on one Hf, it has 4 Te at 2.78 Å, where Zn had 4 Te at 2.63 Å. At a charge of −1, with one unpaired electron and 78% of the atoms' spin on one Hf, it has 1 Zn at 2.65 Å and 4 Te at 2.75 to 2.86 Å, where Zn had 4 Te at 2.63 Å, and lies 0.3 Å off the site, and one Zn atom has moved 2.0 Å towards the defect's site. At a charge of −2, it has 2 Zn at 2.66 Å and 4 Te at 2.68 to 2.93 Å, where Zn had 4 Te at 2.63 Å, and lies 0.6 Å off the site, and 2 Zn atoms have moved 1.7 Å towards the defect's site.", "At a charge of −4 it or the atoms near it can rearrange, but the best such structure that was found misses being stable by 0.57 eV where it comes nearest: it has 3 Zn at 2.64 Å and 4 Te at 2.67 to 2.97 Å, where Zn had 4 Te at 2.63 Å, and lies 0.7 Å off the site, and 3 Zn atoms have moved 1.7 Å towards the defect's site.", "At a charge of +2 the defect can capture an electron from the conduction-band bottom, which frees 1.32 eV. The atoms then move, by 2.2 amu^½ Å in mass-weighted distance, and give 0.15 eV to phonons, so the emission peaks at 1.17 eV. Of that relaxation, 0.04 eV is the correction for the cell's size, mostly for the ions' polarisation beyond it. The motion and its forces are only those within the cell. By the forces that set off that motion, the phonons' mean energy is 19 meV, and so the Huang–Rhys factor is 8.0. That makes the band 0.13 eV wide at half its height in the cold, and 0.21 eV at 300 K. The two states' parabolas cross 2.3 eV up, which is the classical barrier to capture without light. Any error in HSE06's gap passes into these energies. Stiff modes rule the phonons' mean energy, so the Huang–Rhys factor is a lower bound. This isn't the light of a transition within Hf's own d or f shells, which wasn't calculated. In our tests of an earlier version of this method in GaN, emission peaks were 0.15 to 0.9 eV too low, or 4 to 26% of its gap.", "Where Hf has a partly filled d or f shell, its levels are less sure, since r²SCAN misplaces such a shell. The spin isn't settled, since in the first supercell, with no unpaired electrons the charge of 0 lies only about 0.07 eV higher than with two. That near the conduction-band bottom, and at so high a charge, (−1/−2) may not lie in the gap at all, given the error of the correction for the cell's size.", "At a charge of −3, where it isn't stable, the last carriers may be the band's own, which only so small a cell holds near the defect. The size correction reaches 1.7 eV in the first supercell, so the energy at a charge of −4 is less sure. The level (−1/−2) lies inside r²SCAN's own conduction band, and would leave the gap if it moved with that edge to HSE06's. The charge −1 is stable by only 0.04 eV, which is within this method's error, so it may not be stable at all.", "The chemical potentials rest on energies at 0 K in r²SCAN+rVV10, by our DFT code, of the elements, the host and any competing phases, each relaxed within its symmetry and searched for lower magnetic states in small cells. Those phases were picked from lists of known and predicted crystals by earlier calculations and learned potentials' estimates, so one may have been missed. Unmeasured cells that seem to be only the host with a little of the guest weren't counted.", "The potentials depend on a compound of which our lists have no measured structure. If it isn't really so stable, the defect would usually cost less."], "on HSE06": ["Our DFT code then relaxed the perfect cell and nine of the defect's structures in HSE06, on the same lattice but without dispersion forces. The perfect cell's atoms hardly moved. The valence-band top is the perfect cell's highest level, moved by HSE06's step from its k-point to the true top, and the gap of 2.3 eV is HSE06's by our DFT code.", "At each structure's end our DFT code searched for a lower electronic state, with the net spin free. The atoms were held in that search, so it can miss a state that is lower only once they have moved. For the states that count it found none more than 0.03 eV lower.", "With r²SCAN+rVV10, VASP also relaxed the states that are stable or nearly so in a larger supercell, of 128 atoms whose images lie 17.2 Å apart, and corrected them likewise. That changed their energies by 0.00 eV at +2, +0.01 eV at +1, −0.01 eV at 0, +0.05 eV at −1 and +0.21 eV at −2. HSE06 wasn't run in that cell, and its energies at those charges are given the same changes. A still larger cell might move a level by up to as much again, either way. Any other charge takes the change of the nearest one that was repeated.", "As the Fermi level rises through the gap, the defect's charge goes from +2 to +1, then 0, then −1. (+2/+1) lies 0.95 eV above the valence-band top and 1.37 eV below the conduction-band bottom. (+1/0) lies 1.67 eV above the valence-band top and 0.65 eV below the conduction-band bottom. (0/−1) lies 2.15 eV above the valence-band top and 0.17 eV below the conduction-band bottom.", "Counting from the valence-band top, the study from r²SCAN+rVV10's energies, in the same gap, has (+2/+1) at 1.00 eV; (+1/0) at 1.59 eV; (0/−1) at 2.08 eV; (−1/−2) at 2.16 eV.", "At a charge of +2, it has 4 Te at 2.73 Å, where Zn had 4 Te at 2.63 Å. At a charge of +1, with one unpaired electron and 70% of the atoms' spin on one Hf, it has 4 Te at 2.74 to 2.77 Å, where Zn had 4 Te at 2.63 Å. At a charge of 0, with two unpaired electrons and 64% of the atoms' spin on one Hf, it has 4 Te at 2.77 Å, where Zn had 4 Te at 2.63 Å. At a charge of −1, with one unpaired electron and 65% of the atoms' spin on one Hf, it has 1 Zn at 2.67 Å and 4 Te at 2.74 to 2.85 Å, where Zn had 4 Te at 2.63 Å, and lies 0.3 Å off the site, and one Zn atom has moved 1.9 Å towards the defect's site.", "At a charge of −2 it can rearrange, but the best such structure that was found misses being stable by 0.09 eV where it comes nearest: it has 4 Te at 2.67 to 2.90 Å and 2 Zn at 2.69 Å, where Zn had 4 Te at 2.63 Å, and lies 0.7 Å off the site, and 2 Zn atoms have moved 1.6 to 1.7 Å towards the defect's site.", "The defect's own relaxation in HSE06 gained 0.00 eV at +2, 0.00 eV at +1, 0.01 eV at 0, 0.01 eV at −1, 0.02 eV at −2, 0.04 eV at −3 and 0.02 eV at −4.", "At a charge of +2 the defect can capture an electron from the conduction-band bottom, which frees 1.37 eV. The atoms then move, by 2.1 amu^½ Å in mass-weighted distance, and give 0.16 eV to phonons, so the emission peaks at 1.22 eV. Of that relaxation, 0.04 eV is the correction for the cell's size, mostly for the ions' polarisation beyond it. The motion and its forces are only those within the cell. By the forces that set off that motion, the phonons' mean energy is 20 meV, and so the Huang–Rhys factor is 8.0. That makes the band 0.13 eV wide at half its height in the cold, and 0.22 eV at 300 K. The two states' parabolas cross 2.4 eV up, which is the classical barrier to capture without light. Any error in HSE06's gap passes into these energies. Stiff modes rule the phonons' mean energy, so the Huang–Rhys factor is a lower bound. This isn't the light of a transition within Hf's own d or f shells, which wasn't calculated. This hybrid's light, as it's calculated here, wasn't checked against measurement.", "Where Hf has a partly filled d or f shell, its levels are less sure, since its starting structures and spins come from semilocal functionals, and a hybrid too can misplace such a shell."], "on DD-RSH-CAM": ["Our DFT code then relaxed the perfect cell and nine of the defect's structures in DD-RSH-CAM, on the same lattice but without dispersion forces. The perfect cell's atoms hardly moved. The valence-band top is the perfect cell's highest level, moved by DD-RSH-CAM's step from its k-point to the true top, and the gap of 2.8 eV is DD-RSH-CAM's by our DFT code. DD-RSH-CAM's share of exact exchange falls from 100% at short range to 13% at long range, which is the inverse of the crystal's electronic permittivity, and is half way between at 0.4 Å.", "At each structure's end our DFT code searched for a lower electronic state, with the net spin free. The atoms were held in that search, so it can miss a state that is lower only once they have moved. For the states that count it found none more than 0.03 eV lower.", "With r²SCAN+rVV10, VASP also relaxed the states that are stable or nearly so in a larger supercell, of 128 atoms whose images lie 17.2 Å apart, and corrected them likewise. That changed their energies by 0.00 eV at +2, +0.01 eV at +1, −0.01 eV at 0, +0.05 eV at −1 and +0.21 eV at −2. DD-RSH-CAM wasn't run in that cell, and its energies at those charges are given the same changes. A still larger cell might move a level by up to as much again, either way. Any other charge takes the change of the nearest one that was repeated.", "Counting from the valence-band top, the study from r²SCAN+rVV10's energies, in HSE06's gap of 2.3 eV, has (+2/+1) at 1.00 eV; (+1/0) at 1.59 eV; (0/−1) at 2.08 eV; (−1/−2) at 2.16 eV. That puts (+2/+1) 1.32 eV, (+1/0) 0.74 eV, (0/−1) 0.24 eV and (−1/−2) 0.16 eV below HSE06's conduction-band bottom.", "At a charge of +2, it has 4 Te at 2.71 Å, where Zn had 4 Te at 2.63 Å. At a charge of +1, with one unpaired electron and 71% of the atoms' spin on one Hf, it has 4 Te at 2.76 Å, where Zn had 4 Te at 2.63 Å. At a charge of 0, with two unpaired electrons and 64% of the atoms' spin on one Hf, it has 4 Te at 2.76 Å, where Zn had 4 Te at 2.63 Å. At a charge of −1, with one unpaired electron and 65% of the atoms' spin on one Hf, it has 1 Zn at 2.70 Å and 4 Te at 2.74 to 2.84 Å, where Zn had 4 Te at 2.63 Å, and lies 0.3 Å off the site, and one Zn atom has moved 1.9 Å towards the defect's site. At a charge of −2, it has 4 Te at 2.66 to 2.90 Å and 2 Zn at 2.71 Å, where Zn had 4 Te at 2.63 Å, and lies 0.7 Å off the site, and 2 Zn atoms have moved 1.6 to 1.7 Å towards the defect's site.", "At a charge of −4 it can rearrange, but the best such structure that was found misses being stable by 0.41 eV where it comes nearest: it has 4 Te at 2.67 to 2.94 Å and 3 Zn at 2.68 Å, where Zn had 4 Te at 2.63 Å, and lies 0.7 Å off the site, and 3 Zn atoms have moved 1.6 to 1.7 Å towards the defect's site.", "The defect's own relaxation in DD-RSH-CAM gained 0.00 eV at +2, 0.01 eV at +1, 0.01 eV at 0, 0.03 eV at −1, 0.07 eV at −2, 0.09 eV at −3 and 0.08 eV at −4.", "Of that relaxation, 0.04 eV is the correction for the cell's size, mostly for the ions' polarisation beyond it. The motion and its forces are only those within the cell. By the forces that set off that motion, the phonons' mean energy is 21 meV, and so the Huang–Rhys factor is 8.6. That makes the band 0.14 eV wide at half its height in the cold, and 0.23 eV at 300 K. The two states' parabolas cross 3.1 eV up, which is the classical barrier to capture without light. Any error in DD-RSH-CAM's gap passes into these energies. Stiff modes rule the phonons' mean energy, so the Huang–Rhys factor is a lower bound. This isn't the light of a transition within Hf's own d or f shells, which wasn't calculated. This hybrid's light, as it's calculated here, wasn't checked against measurement.", "Where Hf has a partly filled d or f shell, its levels are less sure, since its starting structures and spins come from semilocal functionals, and a hybrid too can misplace such a shell. That near the conduction-band bottom, and at so high a charge, (−1/−2) may not lie in the gap at all, given the error of the correction for the cell's size."]}, "run_times": ["HSE06 single point, with a search for lower states, in our DFT code, 2 runs (54 atoms): 269 to 1,180 s each on 8 vCPUs (AMD EPYC, Intel Xeon).", "HSE06 relaxation, with a search for lower states, in our DFT code, 10 runs (54 atoms): 138 to 1,712 s each on 8 vCPUs (AMD EPYC, Intel Xeon).", "HSE06 band edges of the host in our DFT code (2 atoms): 6 s on 16 vCPUs (AMD EPYC).", "DD-RSH-CAM single point, with a search for lower states, in our DFT code, 2 runs (54 atoms): 371 to 1,563 s each on 8 vCPUs (AMD EPYC, Intel Xeon).", "DD-RSH-CAM relaxation, with a search for lower states, in our DFT code, 10 runs (54 atoms): 108 to 3,376 s each on 8 vCPUs (AMD EPYC, Intel Xeon).", "DD-RSH-CAM band edges of the host in our DFT code (2 atoms): 7 s on 16 vCPUs (AMD EPYC).", "HSE06 single point of a reference in our DFT code, 2 runs (2 atoms): 15 to 21 s each on 8 vCPUs (AMD EPYC).", "r²SCAN+rVV10 single point, with a search for lower states, in our DFT code, 6 runs (54 atoms): 56 to 185 s each on 8 vCPUs (AMD EPYC, Intel Xeon).", "r²SCAN+rVV10 single point of a reference in our DFT code, 2 runs (2 atoms): 5 to 6 s each on 8 vCPUs (AMD EPYC).", "G₀W₀ of the host in our DFT code (2 atoms): 7 s on 16 vCPUs (AMD EPYC).", "G₀W₀ of a doped supercell in our DFT code, 2 runs (54 atoms): 152 to 155 s each on 16 vCPUs (AMD EPYC)."]}